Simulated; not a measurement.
{"formula": "Pd2Cu5Au", "space_group": "I4/mmm", "property": "optical response and colour of a metal", "method": {"name": "r²SCAN", "program": "dft", "known_error": "In our tests on 21 metals, its reflectance near 633 nm missed the measured one by 4 percentage points in the median, but by 19 to 28 in copper, TiN and AuAl₂, and in an earlier test by 38 in VN."}, "notes": ["The spectrum is that of independent particles, without local fields or spin–orbit coupling. The free electrons' damping isn't calculated, but taken as 0.1 eV. The transitions between bands are smeared by 0.1 eV, and their lifetimes, which would smooth peaks and dips, are left out.", "A reflectance is a flat surface's at normal incidence, and the colour is that of its mirror reflection in daylight. They and ε are means over polarisations. The film is free-standing and has that mean ε, and the sunlight is AM1.5G. The sphere is far smaller than the wavelength, and a value for a range is a mean over photon energy.", "r²SCAN puts the filled d bands of Cu too high, so any transitions from them begin too low, in a true metal by some tenths of an eV.", "The lowest plasmon is taken as the first energy at which ε₁ rises through zero with an ε₂ under 2, or under 5 if that zero is sharp."], "structure": {"cell": {"a": 5.454, "c": 7.103}, "sites": [["Pd", "4c", 0, 0.5, 0], ["Cu", "2a", 0, 0, 0], ["Cu", "8f", 0.25, 0.25, 0.25], ["Au", "2b", 0, 0, 0.5]], "relaxed_in": "r²SCAN", "starting_structure": "a calculated one from the Alexandria database"}, "values": {"unscreened_plasma_energy_of_free_electrons_eV": 6.66, "least_unscreened_plasma_energy_over_polarisations_eV": 6.42, "polarisation_of_plasmon_and_onset": "none, as they are those of the mean ε", "lowest_plasmon_eV": null, "interband_onset_eV": null, "reflectance_percent": {"450 nm": 56, "550 nm": 62, "633 nm": 66, "650 nm": 67}, "permittivity_at_633_nm": {"ε1": -11, "ε2": 17}, "interband_ε2": {"0.5 eV": 23, "0.75 eV": 9.2, "1 eV": 13, "1.25 eV": 25, "1.5 eV": 26, "2 eV": 16, "3 eV": 9.2, "5 eV": 4.8}, "plasmonic_quality_−ε1/ε2_at_633_nm": 0.66, "colour_CIELAB": {"L*": 83, "a*": 1, "b*": 5, "C*": 5}, "sunlight_absorbed_by_an_opaque_piece_percent": 32, "daylight_through_a_10_nm_film_percent": 28, "width_of_hyperbolic_range_eV": 0.0, "absorption_of_a_small_sphere_in_water_um2_per_um3": {"400 to 700 nm": 21, "700 to 1350 nm": 4.8}, "mean_interband_ε2_from_800_to_2500_nm": 18}, "ground_state": {"method": "r²SCAN", "program": "dft", "energy_above_hull_meV_per_atom": 26, "magnetic_order": "none"}, "notes_on_the_results": {"notes": ["The free electrons' plasma energy is 6.66 eV (6.4 across c and 7.1 along c). The mean ε₁ first rises through zero at 7.15 eV, but with an ε₂ of 3.2 that is too damped to count as a plasmon. With such a loss a zero counts only if its width is under a fifth of its energy, and this one's width is more than that energy. The mean ε has no plasmon up to 24 eV.", "Up to 8 eV, the mean ε₂ of the transitions between bands has a local peak of 28 at 1.4 eV. It is already over 1 at 0.3 eV, the lowest energy that is looked at, so no onset is given.", "The absorption of a small sphere of it in water has no strong, clear peak between 0.5 and 5 eV, but rises to 94 μm² per μm³ by 5 eV. The sphere's plasmon needs ε₁ near −3.5 and a small ε₂.", "From 6.92 eV to 7.37 eV, ε₁ is negative for one polarisation and positive for another. But to count as hyperbolic it has to be larger in size than ε₂ in both, and no such range is 0.05 eV wide. Within that stretch it comes nearest at 7.05 eV, where ε is −0.14 + 3.2i across c and 0.15 + 3.2i along c."]}, "run_times": {"this_property": ["r²SCAN single point with independent-particle optics (8 atoms, 600 k-points, 121 bands, k·p interpolation between the k-points): 3.5 min on 4 vCPUs (Intel Xeon)."]}}